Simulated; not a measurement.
{"formula": "YIrH6", "space_group": "R-3m", "property": "orbital make-up of the electronic states", "method": {"name": "r²SCAN, with Löwdin's projections of the states", "program": "our DFT code", "known_error": "In our tests on 61 crystals, our DFT code and VASP agreed within 0.05 eV on a centre and 1 point on a share nine times in ten, but another choice of orbitals often changes a share by 10 to 60% of itself, and typically moves a centre by 0.1 eV, or by 0.3 for an early metal's d and 0.7 for a metal's p."}, "notes": ["Our DFT code projects the states on free atoms' orbitals, made orthogonal by Löwdin's method, and our own script averages over energy, so counts and shares are approximate.", "A shell's centre is the mean energy of the middle 80% of its filled states, over all its element's atoms, and its marks are the means around their 10% and 90% points. Its count includes its share of the bonds, so a formally empty shell has one too.", "Energies are from the valence-band top, and states are counted down to −12 eV, or −17 for Y 4d. A shell may have gaps between its marks, so its centre is a mean and needn't be a level. Weight in a distant band can pull a mark far out, and the centre too.", "The shares of the highest filled and the lowest empty state are means over any states that are degenerate with them. Those within 0.3 eV can differ, since a flatter band nearby can outweigh that state.", "The rest of the states lies in shells that aren't named, such as most elements' outer s, or in no orbital, as between the atoms. Most metals' empty p shells aren't projected on, so their neighbours' counts and shares take in part of that weight.", "The d shell of Y is wide enough to take in part of the neighbours' states, so its weight in the filled states can be too high.", "These states are calculated without spin–orbit coupling, which would split Ir 5d.", "The remaining notes are on the crystal's structure and ground state.", "The gap in r²SCAN is typically 20 to 30% too narrow, by our tests.", "With spin–orbit coupling a gap in r²SCAN is usually too narrow, so it needn't be nearer the real one than the gap without."], "structure": {"cell": {"a": 4.45, "c": 11.692}, "sites": [["Y", "3a", 0, 0, 0], ["Ir", "3b", 0, 0, 0.5], ["H", "18h", 0.1563, 0.8437, 0.2452]], "relaxed_in": "r²SCAN", "starting_structure": "a calculated one, made by putting other elements into a structure from the Materials Project or the Crystallography Open Database and relaxing it with the learned potential PET-OMat"}, "values": {"filled_shells": {"Y 4d": {"electrons_per_atom": 1.7, "centre_eV": -3.38, "lower_mark_eV": -6.6, "upper_mark_eV": -1.6}, "Ir 5d": {"electrons_per_atom": 8.0, "centre_eV": -2.69, "lower_mark_eV": -6.0, "upper_mark_eV": -1.2}, "H 1s": {"electrons_per_atom": 1.2, "centre_eV": -4.09, "lower_mark_eV": -7.3, "upper_mark_eV": -1.4}}, "shares_within_0.3_eV_of_the_valence_band_top_percent": {"H 1s": 87, "Ir 5d": 5, "Y 4d": 3, "the rest": 5}, "shares_within_0.3_eV_of_the_conduction_band_bottom_percent": {"Y 4d": 49, "Ir 5d": 37, "H 1s": 11, "the rest": 3}, "shares_of_the_highest_filled_state_percent": {"H 1s": 95, "the rest": 5}, "shares_of_the_lowest_empty_state_percent": {"Y 4d": 47, "Ir 5d": 40, "H 1s": 11, "the rest": 2}}, "ground_state": {"method": "r²SCAN", "program": "our DFT code", "energy_above_hull_meV_per_atom": 0, "magnetic_order": "none"}, "run_times": {"this_property": ["Our DFT code, r²SCAN single point with density of states (8 atoms, 7×7×7 k-mesh, 15×15×15 k-mesh for the density of states): 5 s on 16 vCPUs (AMD EPYC)."]}}